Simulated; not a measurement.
{"material": "amorphous Si₆₂Ca₃₈ oxynitride with 43% N", "family": "silicate glasses and oxynitrides", "design": {"base": "Si", "second": "Ca", "second_percent": 38, "third": null, "third_percent": 0, "fourth": null, "fourth_percent": 0, "nitrogen": 43}, "nominal_atomic_percent": {"Ca": 16.29, "N": 24.57, "O": 32.57, "Si": 26.57}, "method": "One cell of this glass, which learned potentials quenched from the melt and DFT then relaxed. One cell's values scatter about the glass's. Springs kept the hot anions from pairing. So fast a quench leaves more disorder than a real glass has, and the composition may really crystallise or unmix. VASP then calculated the cells in r²SCAN+rVV10 at one k-point, without spin. A cell counts as relaxed if no force is over 0.15 eV/Å. A learned potential proposes how the ions follow a strain or a field, and directions in which it slides are pinned. That can leave one cell's modulus a fifth too high. The moduli are Voigt's averages, an upper bound. Neighbours are counted within 1.32 times the cation's usual distance to its three nearest anions, and their means are over the cations. The mean bond length averages each kind of bond's median. The formation energy is from the elements' crystals and molecules, whose runs had their own cutoff and k-meshes, with no correction. The electrons' responses are plain r²SCAN's. The spectrum is of independent electrons on a finer mesh, with the empty bands raised by HSE06's shift. Tauc's line is fitted where α is 30,000 to 200,000 per cm, and no gap is given where it ends well below the cells' lowest transitions. The index is at 633 nm, from ε∞ in a finite field, with that spectrum's dispersion.", "check_against_measurements": {"summary": "Against measurements on dense films and bulk glasses of oxides and oxynitrides, this method's mean error, and its root-mean-square error in a change, were: density 1% low and 5% (45 cases); Young's modulus 18% low and 21% (29 cases); index 1% high and 3% (34 cases); dielectric constant κ 3% low and 37% (76 cases); Tauc gap 13% low and 23% (31 cases, and 1 with no value). Over amorphous materials of all sorts, they were 1% high and 2% for 50 bond lengths, and 1% high and 13% for 53 coordination numbers. No formation energy or thermal conductivity was compared.", "properties": {"density": {"bar": "met", "least_change_taken_as_resolved": "12%"}, "Young's modulus": {"bar": "missed, with an error in a change of 21% (23% among films), against a bar of 11% and 64% for predicting no change", "least_change_taken_as_resolved": "26%"}, "refractive index": {"bar": "missed, with an error in a change of 4.1% among films, against a bar of 3.5% and 19% for predicting no change", "least_change_taken_as_resolved": "7%"}, "dielectric constant κ": {"bar": "missed, with an error in a change of 37% (45% among films), against a bar of 15% and 90% for predicting no change", "least_change_taken_as_resolved": "57%"}, "Tauc gap": {"bar": "missed, with an error in a change of 23%, against a bar of 9% and 39% for predicting no change", "least_change_taken_as_resolved": "26%"}, "mean bond length": {"bar": "missed, with an error in a change of 2.7% among films, against a bar of 2% and 22% for predicting no change", "least_change_taken_as_resolved": "4%"}, "mean coordination number": {"bar": "missed, with an error in a change of 13% (15% among films), against a bar of 10% and 69% for predicting no change", "least_change_taken_as_resolved": "17%"}}}, "atoms_in_the_cell": {"Ca": 16, "N": 24, "O": 32, "Si": 26}, "density_g_per_cm3": 2.888, "youngs_modulus_gpa": 111.768, "mean_coordination": 4.667, "mean_bond_length_angstrom": 2.036, "formation_energy_ev_per_atom": -2.32, "static_dielectric_constant": 9.261, "refractive_index": 1.807, "tauc_gap_ev": 5.088, "bulk_modulus_gpa": 77.307, "shear_modulus_gpa": 44.386, "electronic_dielectric_constant": 3.187, "hse06_gap_between_levels_at_gamma_ev": 4.427, "failures": [], "structure_from_the_learned_potential": {"cubic_cell_side_angstrom": 10.869, "positions_angstrom": {"Ca": [[6.83, 6.211, 9.632], [2.805, 6.761, 8.831], [5.308, 9.864, 0.27], [6.281, 9.332, 3.653], [7.124, 1.001, 5.791], [8.901, 5.877, 2.632], [5.851, 9.105, 7.425], [0.408, 10.407, 5.853], [3.13, 7.405, 5.761], [1.342, 6.383, 2.506], [0.277, 1.139, 8.804], [1.732, 9.75, 0.587], [3.664, 4.198, 3.751], [10.002, 2.677, 5.789], [6.966, 2.107, 9.599], [0.622, 2.136, 2.521]], "N": [[3.281, 1.368, 4.884], [8.454, 7.61, 0.02], [2.736, 8.305, 2.525], [9.583, 0.809, 7.053], [0.247, 3.868, 9.413], [8.516, 8.095, 3.819], [4.886, 7.169, 4.156], [1.361, 3.257, 4.538], [0.51, 4.963, 6.721], [4.807, 0.162, 2.833], [0.407, 8.201, 10.402], [9.326, 9.253, 8.671], [4.301, 4.004, 0.12], [1.377, 2.344, 7.148], [10.224, 5.557, 0.193], [5.253, 3.556, 8.247], [5.826, 1.678, 0.901], [5.679, 4.701, 5.52], [0.402, 8.914, 4.012], [1.198, 9.92, 8.238], [9.546, 10.123, 2.2], [9.108, 5.712, 8.359], [7.354, 0.639, 3.408], [2.711, 9.625, 5.131]], "O": [[8.21, 3.875, 10.063], [10.514, 5.243, 3.984], [3.609, 8.54, 7.76], [1.136, 3.898, 1.387], [3.55, 0.182, 7.362], [3.673, 1.919, 10.049], [9.194, 1.578, 1.589], [7.878, 3.061, 5.167], [6.625, 8.743, 9.482], [4.557, 6.549, 10.283], [5.813, 2.872, 3.441], [2.005, 0.059, 2.79], [2.14, 5.728, 10.861], [4.23, 5.989, 7.236], [8.245, 10.522, 10.713], [3.393, 9.962, 9.932], [8.175, 9.404, 6.237], [2.66, 4.213, 8.692], [2.142, 5.809, 4.528], [10.048, 1.16, 4.11], [3.854, 5.941, 1.998], [0.072, 0.415, 0.063], [9.635, 7.096, 6.099], [3.459, 3.7, 6.101], [3.293, 2.227, 2.076], [7.045, 5.301, 3.703], [5.404, 8.247, 1.767], [7.166, 0.143, 8.006], [6.974, 7.181, 5.827], [0.532, 7.353, 7.899], [10.342, 7.522, 1.926], [5.362, 10.394, 5.619]], "Si": [[9.53, 0.151, 0.762], [9.511, 4.713, 9.632], [6.078, 6.229, 4.808], [4.685, 4.473, 6.914], [8.429, 7.94, 5.471], [4.247, 7.523, 2.61], [3.787, 5.57, 0.397], [2.896, 9.888, 8.371], [4.298, 2.377, 0.693], [9.913, 8.711, 3.067], [6.701, 3.827, 4.461], [1.982, 9.342, 3.641], [8.962, 0.685, 3.025], [3.98, 3.415, 9.334], [0.885, 4.854, 4.945], [10.074, 7.289, 0.259], [1.205, 3.838, 7.932], [0.824, 4.662, 0.04], [6.044, 1.327, 2.59], [3.39, 0.909, 3.179], [3.777, 10.766, 5.735], [8.168, 8.97, 9.964], [2.327, 2.554, 5.746], [10.286, 6.249, 7.323], [8.656, 10.428, 7.581], [0.14, 8.734, 8.828]]}}, "structure_relaxed_by_dft": {"cubic_cell_side_angstrom": 10.847, "positions_angstrom": {"Ca": [[6.834, 6.217, 9.646], [2.809, 6.784, 8.838], [5.307, 9.831, 0.264], [6.264, 9.312, 3.646], [7.078, 1.009, 5.788], [8.854, 5.893, 2.579], [5.849, 9.026, 7.393], [0.412, 10.453, 5.833], [3.061, 7.389, 5.77], [1.343, 6.333, 2.481], [0.259, 1.139, 8.797], [1.737, 9.714, 0.593], [3.654, 4.185, 3.748], [9.97, 2.686, 5.788], [6.952, 2.099, 9.564], [0.637, 2.121, 2.513]], "N": [[3.287, 1.362, 4.87], [8.46, 7.61, 0.049], [2.71, 8.273, 2.532], [9.543, 0.835, 7.064], [0.235, 3.855, 9.386], [8.491, 8.066, 3.787], [4.855, 7.171, 4.174], [1.357, 3.242, 4.528], [0.486, 4.934, 6.691], [4.805, 0.149, 2.815], [0.434, 8.175, 10.356], [9.313, 9.228, 8.645], [4.291, 3.994, 0.112], [1.377, 2.323, 7.132], [10.217, 5.543, 0.205], [5.235, 3.529, 8.223], [5.825, 1.683, 0.894], [5.678, 4.699, 5.523], [0.387, 8.916, 4.037], [1.197, 9.914, 8.201], [9.534, 10.111, 2.201], [9.097, 5.731, 8.357], [7.339, 0.635, 3.41], [2.707, 9.607, 5.133]], "O": [[8.168, 3.895, 10.055], [10.477, 5.215, 3.935], [3.608, 8.538, 7.734], [1.167, 3.871, 1.377], [3.553, 0.204, 7.354], [3.652, 1.906, 10.034], [9.185, 1.587, 1.6], [7.866, 3.053, 5.146], [6.622, 8.697, 9.46], [4.554, 6.55, 10.276], [5.794, 2.866, 3.437], [2.0, 0.049, 2.79], [2.139, 5.719, 10.844], [4.21, 5.989, 7.224], [8.228, 10.508, 10.688], [3.381, 9.931, 9.916], [8.197, 9.396, 6.201], [2.646, 4.208, 8.673], [2.124, 5.788, 4.508], [10.036, 1.156, 4.125], [3.838, 5.917, 2.009], [0.081, 0.409, 0.065], [9.618, 7.064, 6.063], [3.452, 3.698, 6.085], [3.291, 2.219, 2.08], [7.02, 5.31, 3.69], [5.386, 8.222, 1.773], [7.131, 0.107, 7.981], [6.957, 7.191, 5.824], [0.552, 7.338, 7.85], [10.363, 7.522, 1.924], [5.359, 10.356, 5.616]], "Si": [[9.513, 0.157, 0.767], [9.487, 4.714, 9.619], [6.053, 6.23, 4.814], [4.672, 4.469, 6.908], [8.421, 7.924, 5.443], [4.223, 7.503, 2.62], [3.786, 5.555, 0.403], [2.893, 9.886, 8.349], [4.294, 2.372, 0.694], [9.9, 8.695, 3.063], [6.686, 3.831, 4.451], [1.968, 9.321, 3.648], [8.947, 0.685, 3.035], [3.963, 3.399, 9.309], [0.861, 4.833, 4.918], [10.084, 7.279, 0.258], [1.194, 3.82, 7.906], [0.829, 4.637, 0.035], [6.038, 1.324, 2.576], [3.394, 0.895, 3.175], [3.777, 10.746, 5.73], [8.165, 8.949, 9.944], [2.328, 2.542, 5.733], [10.27, 6.232, 7.296], [8.634, 10.403, 7.563], [0.151, 8.715, 8.787]]}}, "run_times": ["melt and quench on the learned potential PET-MAD-S 1.6 (with VASP's single points, to correct its pressure), 6 runs (98 atoms): 6,535 to 7,642 s each on 4 vCPUs (AMD EPYC).", "r²SCAN+rVV10 relaxation in VASP, 6 runs (98 atoms): 278 to 332 s each on 16 vCPUs (AMD EPYC).", "r²SCAN response to a field in VASP, 4 runs (98 atoms): 1,429 to 2,884 s each on 16 vCPUs (AMD EPYC).", "r²SCAN+rVV10 force constants in VASP, 4 runs (98 atoms): 440 to 796 s each on 16 vCPUs (AMD EPYC, Intel Xeon).", "r²SCAN+rVV10 elastic constants in VASP, 6 runs (98 atoms): 662 to 1,001 s each on 16 vCPUs (AMD EPYC, Intel Xeon).", "HSE06 levels in VASP, 4 runs (98 atoms): 152 to 191 s each on 16 vCPUs (AMD EPYC, Intel Xeon).", "r²SCAN optical spectrum in VASP, 4 runs (98 atoms): 505 to 841 s each on 16 vCPUs (AMD EPYC)."]}